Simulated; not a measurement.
{"formula": "Sc2MgAl", "space_group": "P4/mmm", "property": "electric field gradients and quadrupole couplings", "method": {"name": "r²SCAN", "program": "dft", "known_error": "In our tests on 74 crystals, 83 quadrupole couplings of various elements lay typically 10% from the measured ones, and within 25% four times in five, though small ones can be far off."}, "notes": ["The gradients are for atoms at rest. Vzz is the tensor's principal value of largest size. A coupling is the size of eQVzz/h, for the isotope's tabulated quadrupole moment Q (Stone, IAEA, INDC(NDS)-0833, 2021)."], "caution": "Some of these results are doubtful; see the notes after them.", "values": {"sites": {"Sc": {"Vzz_1e21_V_per_m2": -0.43, "asymmetry": 0.1, "isotope": "45Sc", "quadrupole_coupling_size_MHz": 2.28, "highest_NQR_line_MHz": 0.488}, "Mg": {"Vzz_1e21_V_per_m2": -0.6, "asymmetry": 0.0, "isotope": "25Mg", "quadrupole_coupling_size_MHz": 2.87, "highest_NQR_line_MHz": 0.861}, "Al": {"Vzz_1e21_V_per_m2": 0.78, "asymmetry": 0.0, "Vzz_axis": "along c", "isotope": "27Al", "quadrupole_coupling_size_MHz": 2.75, "highest_NQR_line_MHz": 0.825}}}, "structure": {"cell": {"a": 4.876, "c": 3.516}, "sites": [["Sc", "2e", 0, 0.5, 0.5], ["Mg", "1a", 0, 0, 0], ["Al", "1c", 0.5, 0.5, 0]], "relaxed_in": "r²SCAN", "starting_structure": "a calculated one from the Open Quantum Materials Database"}, "ground_state": {"method": "r²SCAN", "program": "dft", "energy_above_hull_meV_per_atom": 20, "magnetic_order": "none"}, "notes_on_the_results": {"notes": ["By Löwdin's projections, Al's p orbital along the axis of Vzz holds 0.85 electrons, and the two across it 1.05 each on average. These counts move charge from anions to cations, so they compare only between sites with like neighbours, and to about 0.03 electron. In our tests an imbalance of under 0.2 electron followed the gradient poorly.", "At Sc and Mg, a coarser mesh of k-points may change the gradient by up to a quarter, or by 0.04 × 10²¹ V/m² where it is small.", "The remaining notes are on the crystal's structure and ground state.", "The crystal lies 20 meV per atom above another structure of this formula, one from the Materials Project in space group Fm-3m."]}, "run_times": {"this_property": ["r²SCAN single point with electric field gradients (4 atoms, 11,776 k-points): 10 s on 16 vCPUs (AMD EPYC).", "r²SCAN single point with electric field gradients (4 atoms, 4,608 k-points): 17 s on 4 vCPUs (AMD EPYC).", "r²SCAN single point (4 atoms, 2,560 k-points): 14 s on 4 vCPUs (AMD EPYC).", "Together these used 4.7 vCPU-minutes."]}}